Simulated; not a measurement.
{"formula": "GdCoTeO6", "space_group": "P-31c", "property": "refractive index and optical absorption", "method": {"name": "r²SCAN+U by independent particles, moved to HSE06's gap, without excitons, local fields, phonons or spin–orbit coupling", "program": "dft", "known_error": "In our test on pyrite, in which so large a shift was set by d levels, this method put the edge of absorption over 1 eV too high."}, "notes": ["In a magnet one shift for all transitions is crude, and those within an ion's own shell, which colour many such crystals, are missing. If p, d or f levels of Te form a band edge, spin–orbit coupling mixes them, which can brighten a weak or forbidden transition, though not one that parity forbids. r²SCAN+U misplaces the f levels of Gd, so the transitions from or to them are unreliable.", "The onsets share the error of HSE06's gap. In our tests on eight compounds of Cr, Fe, Co or Ni without moments, HSE06's gap was always wider than the measured one, by 0.5 to 2.3 eV, about as much as it lay above plain r²SCAN's.", "Coordinates of k are in the reciprocal axes of the conventional cell.", "The remaining notes are on the crystal's structure and ground state.", "In our tests on oxides, the gap in r²SCAN with a U missed measured ones by 0.5 eV on average, and was about as often too wide as too narrow.", "r²SCAN+U can choose the wrong magnetic order, or give one to a crystal that really has none."], "caution": "Some of these results are doubtful; see the notes after them.", "values": {"refractive_index_at_long_wavelengths": 2.01, "electronic_permittivity": 4.04, "refractive_index_at_589_nm": 2.05, "refractive_index_at_589_nm_by_polarisation": {"across c": 2.08, "along c": 2.0}, "birefringence_at_long_wavelengths": 0.076, "birefringence_at_589_nm": 0.086, "abbe_number": 32, "onset_of_direct_absorption_at_1_per_μm_eV": 4.62, "onset_above_band_gap_eV": 0.03, "onset_of_direct_absorption_at_10_per_μm_eV": 4.84, "direct_absorption_at_589_nm_per_μm": 0, "efficiency_of_an_ideal_solar_cell_0.5_μm_thick_by_direct_absorption_percent": 0.0}, "structure": {"cell": {"a": 5.02, "c": 9.998}, "sites": [["Gd", "2b", 0, 0, 0], ["Co", "2c", "1/3", "2/3", 0.25], ["Te", "2d", "2/3", "1/3", 0.25], ["O", "12i", 0.0021, 0.3672, 0.1434]], "relaxed_in": "r²SCAN+U (U = 2.3 eV on Co)", "starting_structure": "a guess, made by putting other elements into another crystal's structure, and relaxing or resizing it with learned potentials"}, "ground_state": {"method": "r²SCAN+U", "program": "dft", "energy_above_hull_meV_per_atom": 0, "magnetic_order": "ferromagnetic", "kind_of_order_is_decided_in_this_method": false}, "notes_on_the_results": {"notes": ["The shift to HSE06's gap, of 1.41 eV, is probably set by d or f levels. It would then be false for the other transitions, and this spectrum far from the real one.", "Every transition is moved up by 1.41 eV, which makes the least direct gap 4.60 eV, as in HSE06. That is also its band gap, to within 0.02 eV.", "The transition across r²SCAN+U's least direct gap, at a point near k = (0.55, −0.26, 0.46), is weak: its Kane energy 2|p|²/m is 0.06 eV, as a mean over polarisations (0.02 across c and 0.14 along c). That is summed over the 2 transitions within about 0.03 eV of the lowest. The first transition at that point whose mean Kane energy is 1 eV or more lies 2.02 eV higher.", "The polarisations' onsets lie close together: their spread, from where one reaches 1 per μm to where all do, is 0.04 eV.", "Up to 12 eV, the mean ε₂, smoothed by 0.1 eV, has peaks of 1.6 at 5.1 eV, 4.8 at 7.9 eV, 3.7 at 8.7 eV and 5.1 at 11.5 eV.", "If this gap lies between the filled and the empty d levels of Co, HSE06 may overstate it, since in pyrite it sets such levels over 1 eV farther apart than GW does (Zhang and Jiang, 2021, Front. Chem. 9, 747972). The onsets would then be too high, and the index too low.", "The remaining notes are on the crystal's structure and ground state.", "The magnetic order is undecided, since the lowest states are too close to rank with confidence.", "The gap depends on the order: in r²SCAN+U and on the same k-points, another state, with opposed spins and no net moment, has a gap that is 0.05 eV wider."]}, "run_times": {"this_property": ["HSE06 single point with band energies (18 atoms, 32 k-points, bands at 3 k-points, spin-polarised): 42 s on 16 vCPUs (Intel Xeon).", "r²SCAN+U single point with independent-particle optics (18 atoms, 256 k-points, 178 bands, k·p interpolation between the k-points, spin-polarised): 1.8 min on 16 vCPUs (Intel Xeon).", "r²SCAN+U single point with independent-particle optics (18 atoms, 256 k-points, 1 k-point for the optics, 62 empty bands, spin-polarised): 43 s on 16 vCPUs (Intel Xeon).", "Together these used 51 vCPU-minutes."]}}